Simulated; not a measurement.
{"film": "amorphous In–Ga–Zn oxide (In:Ga:Zn = 2:1:1)", "defect": "an oxygen vacancy", "series": "Oxygen vacancies in amorphous In–Ga–Zn oxide (In:Ga:Zn = 2:1:1), from site to site", "method": "Plane-wave PAW DFT in our DFT code, at the one k-point (¼, ¼, ¼) and at the film's own fixed lattice. r²SCAN found the structures, with the middle of a smooth cutoff at 330 eV in the searches and then at 540 eV. HSE06, DD-PBE0 and HISS are single points at those structures, at 510 eV. DD-PBE0 has 1/ε∞ = 0.267 of exact exchange, by the film's calculated ε∞, and HISS is a double range-separated hybrid. An even number of electrons was relaxed without spin, and then tested for a lower magnetic state in r²SCAN, but in the hybrids only at saddles with a narrow gap. \"HSE06, relaxed\" is no single point, but has each structure converged again in HSE06. At each charge DFT relaxed starting structures about the site, and for a full shell that stayed there a learned potential proposed more. The lowest form at the site was taken, which needn't be the lowest in the cell. Where hops were searched, it then settled, step by step, into any lower minimum that it reaches with its electrons kept, either over less than 0.2 eV or, if that minimum is no hop away, by a way no higher than its lowest hop. Values are for the settled form unless they say otherwise. A vacancy lies at that O site of the perfect film which is left over when all O are matched to those by the least movement, so it can move while trapped electrons stay on some of the same metals. An ionised one often settles at another site, and its main level then includes that move. Annealing, which wasn't done, would let an ionised one find lower sites and the glass close up further about it, and so raise its levels. A formation energy has the Fermi level at the conduction edge, counts O from ½O₂ and H from ½H₂ at rest, and has Kumagai and Oba's correction for a charge's images. A level (q/q′) is the Fermi level at which those charges tie. Levels are counted from the same method's conduction edge in the perfect cell, with its atoms at rest, so a negative one is in the gap and a positive one in the band. That edge is at Γ, from a 2×2×2 mesh. Electrons that spread over more than a quarter of the atoms are the band's, and give no value. Atoms' shares and charges, lengths and harmonic wavenumbers are r²SCAN's. A free energy adds the ideal gas and three modes for each atom that comes or goes, and no other change in the film's vibrations or edges. To see whether the glass itself had relaxed, each full shell's form was undone, with any missing O put back in the best of up to 25 holes. A form one hop away wasn't, and may include such a gain. It's the end of one of the lowest few hops, and others may end lower. In, Ga and Zn count as bonded to O within 2.65, 2.35 and 2.5 Å, and to H within 2.45, 2.2 and 2.25. A bond to O is broken or made if it passes that by 0.15 Å on both sides. Coordinates are in Å from the O, the vacant site, the H or the middle of two H.", "film's_making": "The film is modelled by 8 cubic, periodic and stoichiometric cells of 171 atoms, with no surface and no hydrogen of their own. A learned potential cooled each from a melt, at 10 K/ps from 1,900 to 700 K, at no pressure. r²SCAN relaxed the cells to zero pressure, though a cube keeps a shear stress of about 1 GPa, and aged them: it put a vacancy (neutral, and +2) or a proton at each O, or a hydride beside each metal atom, relaxed, undid that and relaxed again, and kept any form that was over 0.04 eV lower with no O–O or metal–metal bond. A wider search can still find lower ones. A sputtered or ALD film isn't made so, and its structure may differ.", "known_errors": "At 34 sites r²SCAN's search was repeated with twice the effort and another seed. Of their 60 forms, 49 kept their energy within 0.05 eV. Seven came out lower, by up to 0.4 eV (about 30% of r²SCAN's gap), and four higher, by up to 0.75. Forms in five compositions were relaxed again in cells eight times as large, in r²SCAN at the lower cutoff and with no new search. Some bare vacancies then gave their electrons to the band, and fell by 0.4 to 1.5 eV (30% of r²SCAN's gap or more), so the small cell can hold forms that a film wouldn't. They were all three neutral ones whose filled level lay within 0.3 eV of the conduction edge, three of 13 from there to 0.7, and seven of nine at +1 within 0.6, but none of 13 deeper forms. With electrons kept at the defect, 39 levels moved by 0.05 eV (root mean square; 4% of that gap), and 81 formation energies by 0.06, but 20 others, in which more than five atoms move over 0.5 Å, by 0.18 (15%). At the same structures, 16 r²SCAN levels differed in VASP by 0.04 eV, and 40 formation energies by 0.07 (root mean squares; 3 and 5% of the gap). From each method's conduction edge, 29 levels lay on average 0.57 eV higher in r²SCAN than in the RPA with G₀W₀'s edge, and 0.40 higher in HSE06 (19 and 14% of G₀W₀'s gap). DD-PBE0's and HISS's differed from the RPA's by 2 and 5% of it (root mean squares), though their gaps are 17% wider. Where the ionised vacancy barely stays at its site, how far it settles depends on the search. ", "lab_check": "We found no measured thermodynamic level or formation energy of this defect in an amorphous film, so those and their trends with composition are unchecked. In crystalline ZnO, each method makes the vacancy deep, with no stable +1 charge, as is observed. Its filled level's depth there was 32% (1.0 eV) less than its absorption peak's energy in HSE06, which misses our bar of 0.8 eV, and 9 to 11% less in DD-PBE0 and HISS. With no bar set, 53 neutral vacancies' filled levels in amorphous InGaZnO₄ were compared with the mean optical depths of states in two sorts of transistor, which were put down to vacancies only by comparison with DFT. On average HSE06's were 17 and 31% too shallow, DD-PBE0's 36 and 13% too deep, and HISS's within 15%. HSE06's gap of amorphous InGaZnO₄ is 21% under measured ones, and DD-PBE0's and HISS's are 8 to 9% over.", "cell": {"atoms": "In36 Ga18 Zn18 O99", "side_Å": 13.11, "film's_density_g/cm³": 6.1}, "site": "cell 7, site 111 (In3Zn), an O that was chosen at random, apart from its cell's others", "that_O_in_the_perfect_film": {"its_metals_(and_how_many_O_each_has)": "Zn at 2.05 Å (5 O), In at 2.11 Å (6 O), In at 2.17 Å (6 O), In at 2.23 Å (5 O)", "Bader_charge_e": -1.27, "electron's_potential_energy_over_the_mean_at_O_eV": -0.03, "atoms_within_3.5_Å_xyz": "O 0.00 0.00 0.00; Zn 1.16 -0.58 -1.58; In -0.64 1.66 -1.14; In -1.39 -0.50 1.58; In 1.70 0.25 1.43; O -0.01 0.86 2.56; O 2.78 0.10 -0.42; O -0.38 -2.42 1.70; O 0.42 0.84 -2.86; O 0.38 -2.73 -1.34; O -2.63 0.98 -1.36; O -2.26 -2.15 -0.22; O 1.60 2.56 -0.88; O -0.88 3.16 0.41; Ga -0.76 -3.23 0.06; O 2.42 -1.70 1.59"}, "cell's_gap_eV": {"r²SCAN": 1.35, "HSE06": 2.47, "DD-PBE0": 3.33, "HISS": 3.39, "HSE06, relaxed": 2.51}, "calculated_static_permittivity_in_the_correction": 13.8, "charges": [{"charge": "+2", "starting_structures": "28, of which 1 went to another place or bonding", "has_settled_at_another_O_site": {"its_metals_(and_how_many_O_each_has)": "Ga at 1.85 Å (4 O), Ga at 2.09 Å (5 O), In at 2.20 Å (6 O), In at 2.43 Å (6 O)", "Bader_charge_e": -1.33, "electron's_potential_energy_over_the_mean_at_O_eV": 0.22}, "from_the_chosen_site_Å": 3.14, "film's_change": {"furthest_move": "O by 3.04 Å", "move_over_0.5_Å": "7 O, 2 Ga, 2 Zn and 1 In", "bonds_broken": "3 In–O, 4 Ga–O and 2 Zn–O", "bonds_made": "7 In–O, 2 Ga–O and 3 Zn–O"}, "atoms_within_3.5_Å_xyz": "O 0.18 0.31 1.80; O -1.65 0.95 -1.16; In 0.01 0.50 -2.30; In -2.35 -0.80 -0.25; Ga 2.32 -0.99 -0.34; Ga -1.02 1.65 1.71; O 1.19 -2.29 0.35; O -1.13 -1.57 -1.94; O 1.72 -0.65 -2.07; In 0.07 -1.99 2.16; O 2.85 0.56 0.49; O -2.62 0.73 1.35; O -1.66 -2.42 0.84; Zn -0.39 -3.02 -0.76; O 1.20 2.21 -1.91; Zn 2.10 0.46 2.32; O -1.22 3.13 0.55; Zn 0.35 3.34 -0.67", "formation_energy_eV": {"r²SCAN": 1.59, "HSE06": 1.69, "DD-PBE0": 2.43, "HISS": 2.53, "HSE06, relaxed": 1.76}, "of_which_the_images'_correction_in_r²SCAN_eV": 0.38, "formation_energy_at_the_chosen_site,_before_it_settles_eV": {"r²SCAN": 3.62, "HSE06": 3.79, "DD-PBE0": 4.57, "HISS": 4.93, "HSE06, relaxed": 3.88}}, {"charge": "+1", "starting_structures": "6, of which 4 gave electrons to the conduction band", "trapped_electrons": {"of_the_highest_filled_level": "In with 5 O has 14% (and gains 0.27 e), In with 5 O has 10% (and gains 0.19 e), Zn with 4 O has 5% (and gains 0.09 e)", "closest_of_those_metals": "In–Zn at 2.97 Å, against 2.91 in the perfect film"}, "film's_change": {"furthest_move": "In by 0.33 Å"}, "trapped_electrons'_Kohn–Sham_level_eV": {"r²SCAN": -0.27, "HSE06": -0.64, "DD-PBE0": -1.37, "HISS": -1.02, "HSE06, relaxed": -0.72}, "formation_energy_eV": {"r²SCAN": 3.85, "HSE06": 3.89, "DD-PBE0": 4.33, "HISS": 4.81, "HSE06, relaxed": 3.92}, "of_which_the_images'_correction_in_r²SCAN_eV": 0.12}, {"charge": "0", "starting_structures": "35, of which 6 gave electrons to the conduction band", "trapped_electrons": {"of_the_highest_filled_level": "In with 5 O has 17% (and gains 0.55 e), In with 4 O has 15% (and gains 0.45 e), Zn with 4 O has 5% (and gains 0.11 e)", "closest_of_those_metals": "In–Zn at 2.85 Å, against 2.91 in the perfect film"}, "film's_change": {"furthest_move": "Zn by 0.50 Å", "bonds_broken": "1 In–O", "bonds_made": "2 Zn–O"}, "atoms_within_3.5_Å_xyz": "In -0.69 1.43 -0.93; In -1.34 -0.38 1.48; Zn 1.21 -0.58 -1.63; In 1.92 0.19 1.72; O 0.10 0.93 2.47; O 2.63 0.07 -0.32; O -0.30 -2.36 1.62; O 0.41 0.77 -2.83; O 0.39 -2.65 -1.36; O 1.60 2.51 -0.83; O -2.71 0.90 -1.39; O -2.27 -2.23 -0.35; O -0.88 3.15 0.46; Ga -0.75 -3.23 0.03", "trapped_electrons'_Kohn–Sham_level_eV": {"r²SCAN": -0.43, "HSE06": -0.93, "DD-PBE0": -1.68, "HISS": -1.34, "HSE06, relaxed": -1.03}, "formation_energy_eV": {"r²SCAN": 3.78, "HSE06": 3.64, "DD-PBE0": 3.71, "HISS": 4.23, "HSE06, relaxed": 3.64}, "a_lower_form_one_hop_away": {"hop": "the vacancy moves", "barrier_in_r²SCAN_eV": 1.14, "formation_energy_eV": {"r²SCAN": 3.2, "HSE06": 2.99, "DD-PBE0": 3.03, "HISS": 3.39}}}], "level_(+2/0)_from_the_conduction_edge_eV": {"r²SCAN": 1.1, "HSE06": 0.98, "DD-PBE0": 0.64, "HISS": 0.85, "HSE06, relaxed": 0.94}, "that_level_with_the_lower_forms_one_hop_away_eV": {"r²SCAN": 0.81, "HSE06": 0.65, "DD-PBE0": 0.3, "HISS": 0.43}, "stable_charge_at_the_conduction_edge,_before_any_hop": {"r²SCAN": "+2", "HSE06": "+2", "DD-PBE0": "+2", "HISS": "+2", "HSE06, relaxed": "+2"}, "those_methods_agree_on_it": true, "levels_with_every_charge_at_the_chosen_site_eV": {"(+2/0)": {"r²SCAN": 0.08, "HSE06": -0.08, "DD-PBE0": -0.43, "HISS": -0.35, "HSE06, relaxed": -0.12}, "(+2/+1)": {"r²SCAN": 0.23, "HSE06": 0.1, "DD-PBE0": -0.24, "HISS": -0.12, "HSE06, relaxed": 0.04}, "(+1/0)": {"r²SCAN": -0.06, "HSE06": -0.25, "DD-PBE0": -0.62, "HISS": -0.58, "HSE06, relaxed": -0.28}}, "correlation_energy_U_there,_the_second_electron's_level_less_the_first's_eV": {"r²SCAN": -0.29, "HSE06": -0.35, "DD-PBE0": -0.38, "HISS": -0.45, "HSE06, relaxed": -0.32}, "notes": ["At charge +2, it settled further once its search was pooled with another in this cell.", "At charge +2, the film doesn't go back once the defect is undone, but in r²SCAN stays 0.06 eV over where it began.", "At charge +1, in r²SCAN, the highest filled level lies over the conduction edge or within 0.6 eV of it, so in a larger cell the band may take its electrons."], "note_on_the_runs": "A run of rough relaxations has up to four, with the time of all and the steps of the longest.", "run_times": ["rough r²SCAN relaxations of a search, in our DFT code, 35 runs (170 to 171 atoms): 77 to 832 s each on 8 vCPUs (AMD EPYC).", "relaxations with a learned potential, and not DFT, 2 runs (170 atoms): 5 to 7 s each on one shared H100.", "rough r²SCAN relaxations of a search, in our DFT code, 10 runs (170 to 171 atoms): 193 to 2,294 s each on 4 vCPUs (AMD EPYC, AMD EPYC 9755, Intel Xeon).", "r²SCAN relaxation and single point, in our DFT code, 5 runs (170 to 171 atoms): 227 to 384 s each on 8 vCPUs (AMD EPYC, AMD EPYC 9755, Intel Xeon).", "single points in HSE06, DD-PBE0, HISS, with the search for lower states, in our DFT code (170 atoms): 39 s on one H100.", "HSE06 relaxation and single point, in our DFT code (170 atoms): 22 s on one H100.", "single points in HSE06, DD-PBE0, HISS, with the search for lower states, in our DFT code, 3 runs (170 to 171 atoms): 38 to 43 s each on one H200.", "HSE06 relaxation and single point, in our DFT code, 3 runs (170 to 171 atoms): 22 to 30 s each on one H200.", "single points in HSE06, DD-PBE0, HISS, with the search for lower states, in our DFT code (170 atoms): 6,755 s on 16 vCPUs (Intel Xeon).", "HSE06 relaxation and single point, in our DFT code (170 atoms): 1,229 s on 16 vCPUs (AMD EPYC).", "the molecule O₂ in each method, in our DFT code (2 atoms): 291 s on 8 vCPUs (AMD EPYC).", "r²SCAN force constants by finite differences, in our DFT code (171 atoms): 323 s on 8 vCPUs (AMD EPYC).", "r²SCAN relaxation and single point, in our DFT code (171 atoms): 12 s on one H200.", "single points in r²SCAN, HSE06, DD-PBE0, HISS, with the search for lower states, in our DFT code (171 atoms): 121 s on one H200.", "single points in HSE06, with the search for lower states, in our DFT code (171 atoms): 41 s on one H200."]}